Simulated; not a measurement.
{"material": "amorphous SiO₂/largely crystalline HfO₂ with an oxide layer of 75% Sr and 25% Mg", "family": "dipole layers between amorphous silica and largely crystalline hafnia", "design": {"dopant": "Mg", "codopant": "Sr", "share": 75}, "added_cations_1e14_per_cm2": {"Mg": 1.81, "Sr": 5.44}, "method": "Learned potentials made this structure. NEP89 quenched the two films, and PET-MAD relaxed them, and then, with every mass set to 25 u, melted the middle of the stack at 5000 K, held it at 3200 K for 4.5 ps, cooled it to 1400 K in 9 ps and then to 100 K, and relaxed it. r²SCAN at 500 eV (PAW, Γ point, dipole correction) then relaxed it for up to 12 steps, towards 0.12 eV/Å. Atoms tagged 0 stayed where the potentials put them, and those tagged 2 moved as one body. The undoped stacks' and crystalline oxides' values were calculated beforehand in the DFT code, with the same PAW files. A threshold shift is the vacuum step of a blank, which is the same stack with a layer of HfO₂, less this stack's.", "check_against_measurements": "This method missed its check: for six elements, differences between mean shifts were 0.32 V off, where 0.25 was allowed and predicting no change gives 0.44. That supports a large change's direction, and not its size. The other quantities are unchecked. Measured with Sr alone, in other stacks: the most negative of five caps of unknown dose (Kirsch et al., Applied Physics Letters, 2008), whose shifts were 0.25 to 0.6 V in size (Sivasubramani et al., VLSI Symposium 2007).", "limits": "There is no silicon channel, gate metal or fixed charge, and the layer was put at the interface by hand. The potentials have no explicit long-range electrostatics. PET-MAD's energies favour large dipoles more than r²SCAN's do, so it probably exaggerates differences between layers. The slab's free faces can set its gap. The melt's height is fixed by an assumed volume for each oxide, which the added thickness mostly repeats.", "note": "This is one small glass. Its step scatters from glass to glass by 0.6 to 1.2 V, depending on the layer, so only the mean of many is a prediction. A state's shares are as the DFT code divides it among the atoms, and another division would give other shares.", "zero_of_the_shifts": "The blank only adds HfO₂ to HfO₂, which should shift nothing, yet its vacuum step lies 0.26 ± 0.05 V from that of the stack with no layer, for an unknown cause. So the zero of these shifts is unsure by about that much, and those from the blank were mostly more negative than the measured ones.", "threshold_shift_of_all_cells_V": {"mean": -1.016, "standard_error": 0.078, "cells": 127, "mean_from_the_stack_with_no_layer": -0.744}, "r2SCAN": {"vacuum_step_hafnia_less_silica_eV": -0.807, "slab_gap_eV": 4.358, "highest_filled_state_shares": {"O": 0.94, "Si": 0.0, "Hf": 0.04, "Sr": 0.01, "Mg": 0.0}, "lowest_empty_state_shares": {"O": 0.47, "Si": 0.02, "Hf": 0.46, "Sr": 0.04, "Mg": 0.01}, "threshold_shift_V": -0.838, "largest_force_left_eV_per_angstrom": 0.111, "dopants": {"Mg": {"effective_coordination_number": 3.96, "oxygen_bond_angstrom": 1.974, "share_of_its_oxygens_on_Si": 0.43, "share_of_its_oxygens_on_Hf": 0.57}, "Sr": {"effective_coordination_number": 5.19, "oxygen_bond_angstrom": 2.56, "share_of_its_oxygens_on_Si": 0.78, "share_of_its_oxygens_on_Hf": 0.33}}, "Si_O_Si_bridges": 42, "oxygens_on_one_Si": 13, "O_O_bonds": 0}, "structure_from_the_learned_potentials": {"cell_angstrom": [10.5, 10.5, 29.0], "elements": "O O O O O O Si Si Si O O O Si O Si Si Si Si O O O O O Si O O O Si O O Si O O O Si O O O Si O O Si O O O O O Si Si O Si O O O O O Si O O Si O Si O Si Si Si O O Si O O O O Hf Hf O Hf Hf O O Hf O O O Hf O O O O O O O Hf O Hf O O O O O Hf Hf O O O Hf Hf Hf O Hf O Hf O O O Hf O Hf O O O O O Hf O O O O O Hf O O Hf O Hf O O O Hf O O Hf Hf O O Sr O O Sr O Sr O O Sr Sr Mg Sr O O Mg", "tags": "1100110000001101000110000111010110110110110000010000101110000101010101111222211212222121212221212122212221121111211212122121111222121111111122121111111111111111", "positions_angstrom": [[0.078, 5.613, 12.674], [1.661, 4.954, 16.105], [2.245, 6.961, 6.233], [9.739, 0.756, 5.447], [0.514, 3.685, 11.026], [6.717, 10.161, 10.664], [4.377, 3.445, 7.015], [8.325, 4.834, 6.795], [2.793, 5.748, 7.162], [3.972, 4.904, 6.382], [1.731, 2.239, 9.085], [9.006, 8.667, 5.774], [4.158, 1.467, 11.723], [4.227, 0.567, 13.057], [6.05, 4.673, 9.023], [7.63, 0.259, 11.896], [5.438, 9.182, 6.851], [8.047, 7.608, 6.572], [8.058, 1.578, 7.218], [2.704, 2.313, 11.585], [3.38, 7.084, 11.188], [2.16, 9.079, 7.984], [0.265, 2.458, 7.023], [9.608, 6.411, 8.806], [4.755, 3.789, 8.575], [6.887, 4.019, 10.258], [10.191, 8.019, 11.764], [9.849, 4.756, 11.467], [3.973, 8.956, 6.176], [8.613, 7.267, 13.681], [6.451, 1.424, 7.095], [4.075, 3.864, 14.504], [0.758, 7.779, 14.15], [10.213, 9.863, 7.654], [10.157, 7.157, 13.187], [2.846, 4.608, 10.296], [1.187, 9.284, 5.576], [5.35, 5.918, 9.856], [6.856, 3.288, 11.796], [9.506, 5.06, 7.908], [9.424, 5.869, 10.317], [0.184, 4.261, 16.158], [5.422, 9.258, 8.494], [1.712, 4.614, 7.634], [3.032, 2.526, 6.901], [6.487, 8.022, 6.445], [5.645, 2.652, 6.383], [3.656, 6.07, 10.022], [9.346, 2.083, 6.357], [3.34, 6.514, 8.474], [2.411, 8.58, 6.448], [6.914, 4.845, 7.642], [7.252, 10.172, 13.342], [8.411, 7.38, 8.18], [0.676, 9.652, 10.03], [9.174, 10.401, 11.595], [1.99, 3.215, 10.421], [0.404, 7.352, 8.577], [8.251, 6.157, 5.858], [1.647, 2.975, 7.656], [6.047, 0.08, 6.292], [0.073, 9.586, 11.502], [5.942, 1.275, 8.628], [5.362, 4.839, 14.337], [10.173, 9.781, 6.033], [5.55, 0.005, 9.562], [8.738, 3.546, 5.874], [4.238, 0.431, 10.422], [0.667, 8.96, 8.598], [7.643, 1.874, 11.992], [1.052, 10.151, 12.62], [5.323, 6.353, 13.76], [3.784, 9.344, 17.925], [2.101, 4.373, 22.021], [9.098, 4.366, 22.027], [0.349, 0.231, 21.729], [0.354, 6.956, 23.122], [7.307, 8.119, 19.4], [5.593, 9.295, 19.911], [7.352, 5.482, 21.742], [9.271, 0.035, 17.985], [7.352, 0.233, 21.736], [5.604, 5.812, 23.553], [0.334, 2.953, 21.538], [3.85, 1.703, 23.122], [5.663, 6.778, 19.585], [2.099, 0.563, 23.539], [5.994, 4.922, 15.868], [5.598, 3.001, 23.506], [2.071, 9.352, 19.925], [2.109, 8.256, 23.485], [3.868, 8.205, 21.534], [0.346, 1.704, 23.121], [9.294, 5.125, 16.178], [3.859, 6.958, 23.122], [7.381, 3.97, 17.944], [9.105, 8.253, 23.499], [3.941, 6.498, 17.781], [2.105, 5.816, 23.545], [2.093, 3.003, 23.488], [5.605, 9.618, 22.018], [0.351, 7.905, 19.433], [9.101, 0.558, 23.547], [3.854, 0.233, 21.727], [5.609, 8.254, 23.497], [7.295, 2.742, 19.501], [5.453, 10.488, 17.339], [5.604, 4.367, 22.03], [5.787, 1.528, 15.943], [3.917, 2.628, 19.338], [2.079, 4.081, 19.705], [5.655, 5.339, 18.092], [5.596, 0.558, 23.545], [2.199, 1.55, 19.753], [2.202, 6.873, 19.61], [7.348, 1.704, 23.129], [5.725, 1.581, 19.026], [9.1, 9.617, 22.02], [3.582, 1.369, 17.548], [9.107, 5.811, 23.551], [3.858, 2.954, 21.541], [0.419, 9.23, 17.847], [3.856, 5.48, 21.737], [2.121, 0.072, 18.331], [7.341, 6.631, 17.755], [5.565, 4.082, 19.857], [8.928, 1.598, 19.27], [9.092, 3.001, 23.505], [7.346, 2.951, 21.544], [2.103, 9.622, 22.014], [9.126, 9.37, 19.847], [0.351, 5.479, 21.736], [3.963, 7.956, 19.41], [7.305, 9.557, 17.889], [0.365, 2.649, 19.405], [0.508, 1.234, 17.933], [8.821, 0.64, 16.195], [0.366, 6.366, 18.064], [2.22, 5.43, 18.107], [9.148, 4.097, 19.901], [0.348, 8.204, 21.536], [7.357, 6.958, 23.128], [9.028, 5.414, 18.249], [7.358, 8.202, 21.539], [5.299, 2.603, 11.597], [7.939, 2.954, 15.523], [6.456, 4.086, 13.272], [0.138, 3.823, 17.784], [6.885, 7.451, 15.463], [3.98, 3.96, 17.796], [2.898, 8.605, 12.973], [9.018, 6.894, 19.658], [5.444, 9.395, 15.703], [9.797, 9.98, 14.409], [1.868, 4.005, 13.646], [5.682, 0.276, 14.358], [6.942, 6.5, 11.936], [8.48, 4.189, 12.035], [0.058, 3.139, 15.028], [4.316, 2.807, 16.195]]}, "structure_after_r2SCAN": {"cell_angstrom": [10.5, 10.5, 29.0], "elements": "O O O O O O Si Si Si O O O Si O Si Si Si Si O O O O O Si O O O Si O O Si O O O Si O O O Si O O Si O O O O O Si Si O Si O O O O O Si O O Si O Si O Si Si Si O O Si O O O O Hf Hf O Hf Hf O O Hf O O O Hf O O O O O O O Hf O Hf O O O O O Hf Hf O O O Hf Hf Hf O Hf O Hf O O O Hf O Hf O O O O O Hf O O O O O Hf O O Hf O Hf O O O Hf O O Hf Hf O O Sr O O Sr O Sr O O Sr Sr Mg Sr O O Mg", "tags": "1100110000001101000110000111010110110110110000010000101110000101010101111222211212222121212221212122212221121111211212122121111222121111111122121111111111111111", "positions_angstrom": [[0.1, 5.586, 12.622], [1.644, 4.833, 15.781], [2.245, 6.961, 6.233], [9.739, 0.756, 5.447], [0.552, 3.686, 10.978], [6.794, 10.143, 10.589], [4.377, 3.445, 7.015], [8.325, 4.834, 6.795], [2.793, 5.748, 7.162], [3.972, 4.904, 6.382], [1.731, 2.239, 9.085], [9.006, 8.667, 5.774], [4.181, 1.44, 11.661], [4.222, 0.562, 13.0], [6.05, 4.673, 9.023], [7.702, 0.195, 11.842], [5.438, 9.182, 6.851], [8.047, 7.608, 6.572], [8.058, 1.578, 7.218], [2.746, 2.299, 11.527], [3.362, 7.086, 11.181], [2.16, 9.079, 7.984], [0.265, 2.458, 7.023], [9.608, 6.411, 8.806], [4.755, 3.789, 8.575], [6.923, 4.0, 10.206], [10.332, 8.002, 11.707], [9.869, 4.727, 11.431], [3.973, 8.956, 6.176], [8.643, 7.235, 13.525], [6.451, 1.424, 7.095], [4.094, 3.798, 14.273], [0.776, 7.737, 14.126], [10.213, 9.863, 7.654], [10.206, 7.135, 13.12], [2.874, 4.608, 10.294], [1.187, 9.284, 5.576], [5.354, 5.913, 9.85], [6.9, 3.232, 11.717], [9.506, 5.06, 7.908], [9.405, 5.866, 10.311], [0.174, 4.115, 15.832], [5.422, 9.258, 8.494], [1.712, 4.614, 7.634], [3.032, 2.526, 6.901], [6.487, 8.022, 6.445], [5.645, 2.652, 6.383], [3.657, 6.078, 10.021], [9.346, 2.083, 6.357], [3.34, 6.514, 8.474], [2.411, 8.58, 6.448], [6.914, 4.845, 7.642], [7.285, 10.042, 13.244], [8.411, 7.38, 8.18], [0.718, 9.698, 9.99], [9.264, 10.366, 11.596], [2.023, 3.214, 10.391], [0.404, 7.352, 8.577], [8.251, 6.157, 5.858], [1.647, 2.975, 7.656], [6.047, 0.08, 6.292], [0.184, 9.576, 11.485], [5.942, 1.275, 8.628], [5.342, 4.816, 14.135], [10.173, 9.781, 6.033], [5.582, -0.006, 9.55], [8.738, 3.546, 5.874], [4.255, 0.372, 10.393], [0.667, 8.96, 8.598], [7.663, 1.808, 11.991], [1.172, 10.122, 12.594], [5.274, 6.322, 13.546], [3.731, 9.214, 17.605], [2.083, 4.228, 21.666], [9.08, 4.222, 21.672], [0.331, 0.087, 21.374], [0.337, 6.812, 22.768], [7.295, 7.964, 19.056], [5.574, 9.177, 19.525], [7.334, 5.337, 21.387], [9.23, -0.074, 17.705], [7.334, 0.088, 21.381], [5.586, 5.668, 23.198], [0.316, 2.808, 21.183], [3.833, 1.559, 22.767], [5.639, 6.651, 19.255], [2.081, 0.419, 23.184], [5.982, 4.913, 15.636], [5.58, 2.856, 23.152], [2.027, 9.204, 19.572], [2.092, 8.112, 23.13], [3.85, 8.061, 21.179], [0.328, 1.56, 22.766], [9.291, 4.982, 15.83], [3.841, 6.814, 22.767], [7.376, 3.84, 17.598], [9.087, 8.109, 23.144], [3.921, 6.379, 17.441], [2.087, 5.672, 23.19], [2.075, 2.858, 23.133], [5.587, 9.473, 21.663], [0.333, 7.774, 19.072], [9.083, 0.414, 23.192], [3.836, 0.088, 21.372], [5.591, 8.11, 23.142], [7.273, 2.62, 19.155], [5.41, 10.358, 17.1], [5.586, 4.223, 21.675], [5.81, 1.435, 15.746], [3.883, 2.497, 19.009], [2.063, 3.937, 19.354], [5.637, 5.213, 17.766], [5.578, 0.413, 23.19], [2.176, 1.406, 19.431], [2.18, 6.726, 19.272], [7.33, 1.56, 22.774], [5.7, 1.449, 18.714], [9.082, 9.473, 21.665], [3.547, 1.239, 17.227], [9.09, 5.666, 23.196], [3.841, 2.809, 21.186], [0.372, 9.117, 17.482], [3.838, 5.336, 21.382], [2.082, -0.053, 18.003], [7.338, 6.5, 17.449], [5.55, 3.943, 19.516], [8.903, 1.463, 18.99], [9.074, 2.857, 23.15], [7.329, 2.806, 21.189], [2.085, 9.478, 21.659], [9.096, 9.229, 19.503], [0.333, 5.334, 21.381], [3.932, 7.815, 19.065], [7.292, 9.378, 17.52], [0.342, 2.518, 19.077], [0.473, 1.116, 17.616], [8.74, 0.621, 15.967], [0.355, 6.244, 17.714], [2.211, 5.304, 17.772], [9.132, 3.965, 19.55], [0.331, 8.059, 21.182], [7.339, 6.814, 22.774], [9.019, 5.283, 17.907], [7.34, 8.058, 21.184], [5.35, 2.538, 11.483], [7.918, 2.872, 15.203], [6.47, 4.077, 13.123], [0.119, 3.694, 17.449], [6.877, 7.474, 15.246], [3.96, 3.834, 17.466], [2.992, 8.536, 13.076], [9.016, 6.752, 19.322], [5.322, 9.302, 15.435], [9.891, 9.968, 14.309], [1.918, 3.998, 13.436], [5.717, 0.216, 14.188], [7.001, 6.446, 11.82], [8.529, 4.091, 11.966], [0.089, 2.98, 14.716], [4.284, 2.652, 15.895]]}, "run_times": ["melt and quench of 2 cells with the learned potential PET-MAD, 64 runs (160 atoms): 2,063 to 6,401 s each on 4 vCPUs (AMD EPYC, Intel Xeon).", "r²SCAN relaxation, 127 runs (160 atoms): 87 to 799 s each on 16 vCPUs (AMD EPYC, Intel Xeon).", "HSE06 single point, 4 runs (160 atoms): 402 to 529 s each on 16 vCPUs (AMD EPYC)."]}